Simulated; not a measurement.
{"material": "amorphous SiO₂/largely crystalline HfO₂ with an oxide layer of 75% Rb and 25% Ti", "family": "dipole layers between amorphous silica and largely crystalline hafnia", "design": {"dopant": "Ti", "codopant": "Rb", "share": 75}, "added_cations_1e14_per_cm2": {"Rb": 5.44, "Ti": 1.81}, "method": "Learned potentials made this structure. NEP89 quenched the two films, and PET-MAD relaxed them, and then, with every mass set to 25 u, melted the middle of the stack at 5000 K, held it at 3200 K for 4.5 ps, cooled it to 1400 K in 9 ps and then to 100 K, and relaxed it. r²SCAN at 500 eV (PAW, Γ point, dipole correction) then relaxed it for up to 12 steps, towards 0.12 eV/Å. Atoms tagged 0 stayed where the potentials put them, and those tagged 2 moved as one body. The undoped stacks' and crystalline oxides' values were calculated beforehand in the DFT code, with the same PAW files. A threshold shift is the vacuum step of a blank, which is the same stack with a layer of HfO₂, less this stack's.", "check_against_measurements": "This method missed its check: for six elements, differences between mean shifts were 0.32 V off, where 0.25 was allowed and predicting no change gives 0.44. That supports a large change's direction, and not its size. The other quantities are unchecked. No measured shift was compared for Rb. Measured with Ti alone, in other stacks: about +0.25 V for 1 nm of its oxide (Maeng et al., Applied Physics Letters 96, 082905, 2010).", "limits": "There is no silicon channel, gate metal or fixed charge, and the layer was put at the interface by hand. The potentials have no explicit long-range electrostatics. PET-MAD's energies favour large dipoles more than r²SCAN's do, so it probably exaggerates differences between layers. The slab's free faces can set its gap. The melt's height is fixed by an assumed volume for each oxide, which the added thickness mostly repeats.", "note": "This is one small glass. Its step scatters from glass to glass by 0.6 to 1.2 V, depending on the layer, so only the mean of many is a prediction. A state's shares are as the DFT code divides it among the atoms, and another division would give other shares.", "zero_of_the_shifts": "The blank only adds HfO₂ to HfO₂, which should shift nothing, yet its vacuum step lies 0.26 ± 0.05 V from that of the stack with no layer, for an unknown cause. So the zero of these shifts is unsure by about that much, and those from the blank were mostly more negative than the measured ones.", "threshold_shift_of_all_cells_V": {"mean": -1.564, "standard_error": 0.106, "cells": 126, "mean_from_the_stack_with_no_layer": -1.302}, "r2SCAN": {"vacuum_step_hafnia_less_silica_eV": 0.616, "slab_gap_eV": 3.175, "highest_filled_state_shares": {"O": 0.95, "Si": 0.0, "Hf": 0.05, "Rb": 0.0, "Ti": 0.0}, "lowest_empty_state_shares": {"O": 0.23, "Si": 0.02, "Hf": 0.0, "Rb": 0.01, "Ti": 0.74}, "threshold_shift_V": -1.364, "largest_force_left_eV_per_angstrom": 0.169, "dopants": {"Rb": {"effective_coordination_number": 4.81, "oxygen_bond_angstrom": 2.867, "share_of_its_oxygens_on_Si": 0.48, "share_of_its_oxygens_on_Hf": 0.52}, "Ti": {"effective_coordination_number": 3.7, "oxygen_bond_angstrom": 1.818, "share_of_its_oxygens_on_Si": 0.38, "share_of_its_oxygens_on_Hf": 0.38}}, "Si_O_Si_bridges": 44, "oxygens_on_one_Si": 8, "O_O_bonds": 0}, "structure_from_the_learned_potentials": {"cell_angstrom": [10.5, 10.5, 29.0], "elements": "O Si Si O Si Si O O O O O O O O Si Si O Si O O Si O Si O O O O O O O O O Si Si Si Si O Si O O O O O O O O O Si Si Si O O Si O Si Si Si O O Si O Si O O O O O O O O Si O O O O Hf O Hf Hf O O Hf O O Hf O O O O O O O O O Hf O O O O Hf Hf O Hf Hf Hf O O Hf O Hf O O Hf Hf Hf O Hf O Hf Hf O Hf O O O O O O O O O O O O Hf O O Hf O O Hf Hf O O Rb Rb Rb Rb Ti O O O Rb O O Rb O Ti O", "tags": "001111010100100111101010100001111000001110011111100001000101111000001001212112212111211222221112121212211222212222211212111111122121111222211212111111111111111", "positions_angstrom": [[3.792, 8.636, 7.521], [7.759, 6.128, 5.788], [9.843, 1.11, 9.277], [0.74, 1.199, 20.083], [0.149, 8.645, 8.828], [2.195, 9.415, 10.854], [2.529, 9.743, 5.592], [4.059, 5.292, 9.725], [0.84, 8.974, 7.395], [9.709, 7.312, 8.897], [9.82, 1.981, 7.924], [0.315, 0.647, 5.904], [1.23, 8.4, 10.016], [5.934, 2.507, 5.498], [5.158, 8.145, 8.262], [6.006, 0.214, 11.59], [7.253, 0.911, 12.408], [3.182, 1.187, 9.004], [4.298, 4.153, 11.977], [5.305, 6.587, 7.88], [0.821, 1.336, 11.821], [7.894, 6.068, 7.399], [4.76, 8.182, 11.424], [7.062, 10.428, 5.452], [6.517, 2.979, 9.58], [6.581, 5.103, 5.34], [7.075, 1.338, 7.65], [5.059, 8.904, 5.215], [7.426, 7.683, 5.379], [5.085, 8.243, 9.848], [1.273, 10.286, 11.872], [6.251, 0.355, 10.003], [7.481, 4.057, 10.325], [0.003, 4.905, 5.927], [1.467, 10.311, 6.677], [2.9, 5.617, 5.721], [6.392, 8.9, 7.52], [5.436, 4.038, 5.806], [4.838, 6.678, 11.971], [3.229, 8.572, 11.751], [8.572, 1.425, 10.203], [0.161, 3.307, 5.774], [8.515, 2.015, 5.601], [6.507, 5.256, 10.747], [1.859, 2.311, 12.561], [0.554, 1.659, 10.229], [3.111, 2.372, 10.064], [8.444, 1.804, 11.77], [6.091, 1.539, 8.894], [7.073, 1.446, 6.032], [10.377, 5.223, 7.526], [4.625, 1.343, 8.229], [3.629, 8.592, 5.885], [8.73, 4.791, 9.531], [6.535, 8.962, 5.881], [9.963, 1.967, 6.304], [4.356, 5.309, 8.145], [9.843, 1.504, 12.549], [9.2, 5.596, 5.206], [4.938, 5.311, 11.118], [3.054, 10.273, 9.822], [2.415, 9.057, 16.443], [9.816, 10.004, 9.128], [1.372, 5.433, 5.253], [4.016, 4.548, 5.134], [2.956, 5.472, 7.347], [5.168, 4.098, 7.421], [2.117, 0.875, 7.751], [8.111, 3.394, 11.693], [3.246, 7.139, 5.314], [9.157, 5.873, 8.379], [4.601, 0.885, 11.906], [4.258, 7.442, 23.866], [2.332, 4.065, 18.221], [0.761, 10.256, 23.821], [5.985, 0.099, 19.702], [4.225, 9.148, 20.102], [0.76, 3.636, 22.331], [4.261, 8.888, 22.344], [2.439, 1.579, 18.223], [6.013, 5.051, 21.849], [2.514, 5.381, 19.725], [7.806, 3.873, 20.142], [2.366, 9.416, 18.108], [4.26, 3.635, 22.333], [4.513, 2.46, 13.938], [9.659, 1.437, 18.064], [6.012, 10.301, 21.859], [0.76, 5.001, 23.806], [7.758, 10.255, 23.82], [7.762, 5.002, 23.806], [2.511, 5.05, 21.85], [9.536, 3.939, 18.136], [9.406, 9.196, 18.203], [2.49, 0.122, 19.744], [7.758, 2.198, 23.862], [7.761, 6.44, 20.067], [7.758, 7.442, 23.864], [4.226, 1.175, 19.988], [6.009, 6.298, 23.436], [7.751, 7.91, 18.679], [4.258, 2.196, 23.864], [0.76, 8.889, 22.346], [0.733, 2.685, 18.676], [7.708, 2.61, 18.254], [2.511, 2.521, 22.049], [9.51, 7.775, 22.054], [7.76, 8.889, 22.345], [9.509, 10.301, 21.864], [6.048, 5.278, 19.727], [6.009, 7.774, 22.053], [2.51, 10.302, 21.862], [9.509, 6.296, 23.436], [9.508, 1.054, 23.445], [2.51, 6.297, 23.436], [0.687, 6.38, 19.909], [9.457, 5.255, 19.702], [0.76, 2.198, 23.86], [9.514, 0.077, 19.694], [6.01, 1.05, 23.443], [2.539, 6.865, 18.315], [0.661, 7.856, 18.462], [3.875, 8.288, 16.457], [4.335, 6.406, 19.937], [0.687, 3.901, 20.25], [0.752, 9.14, 20.137], [5.974, 4.831, 14.95], [9.509, 2.522, 22.05], [4.264, 10.254, 23.818], [6.09, 3.961, 18.249], [4.261, 5.001, 23.806], [6.094, 6.731, 18.135], [9.391, 6.705, 18.113], [7.774, 1.162, 19.78], [4.378, 7.88, 18.471], [9.511, 5.05, 21.848], [6.008, 2.522, 22.05], [7.759, 3.637, 22.331], [2.511, 7.776, 22.054], [4.244, 3.916, 20.154], [4.24, 2.698, 18.482], [2.51, 1.052, 23.444], [7.771, 9.168, 20.247], [0.76, 7.442, 23.865], [3.442, 5.789, 15.518], [2.009, 2.34, 15.416], [9.87, 10.34, 15.647], [1.376, 4.437, 9.956], [3.761, 2.44, 12.322], [6.12, 9.222, 18.212], [5.864, 9.168, 12.101], [1.082, 8.091, 16.41], [5.296, 10.435, 15.528], [5.894, 1.442, 18.155], [7.356, 2.599, 16.172], [8.516, 5.287, 15.8], [4.296, 3.079, 16.495], [5.728, 3.22, 15.389], [2.33, 10.294, 15.476]]}, "structure_after_r2SCAN": {"cell_angstrom": [10.5, 10.5, 29.0], "elements": "O Si Si O Si Si O O O O O O O O Si Si O Si O O Si O Si O O O O O O O O O Si Si Si Si O Si O O O O O O O O O Si Si Si O O Si O Si Si Si O O Si O Si O O O O O O O O Si O O O O Hf O Hf Hf O O Hf O O Hf O O O O O O O O O Hf O O O O Hf Hf O Hf Hf Hf O O Hf O Hf O O Hf Hf Hf O Hf O Hf Hf O Hf O O O O O O O O O O O O Hf O O Hf O O Hf Hf O O Rb Rb Rb Rb Ti O O O Rb O O Rb O Ti O", "tags": "001111010100100111101010100001111000001110011111100001000101111000001001212112212111211222221112121212211222212222211212111111122121111222211212111111111111111", "positions_angstrom": [[3.792, 8.636, 7.521], [7.759, 6.128, 5.788], [9.757, 1.084, 9.255], [-1.485, 1.606, 20.188], [0.104, 8.683, 8.815], [2.174, 9.526, 10.882], [2.529, 9.743, 5.592], [4.079, 5.3, 9.737], [0.84, 8.974, 7.395], [9.722, 7.311, 8.89], [9.82, 1.981, 7.924], [0.315, 0.647, 5.904], [1.151, 8.573, 10.04], [5.934, 2.507, 5.498], [5.158, 8.145, 8.262], [5.835, 0.374, 11.733], [7.183, 0.976, 12.465], [3.162, 1.264, 8.98], [4.448, 4.153, 12.048], [5.305, 6.587, 7.88], [0.74, 1.389, 11.806], [7.894, 6.068, 7.399], [4.714, 8.238, 11.408], [7.062, 10.428, 5.452], [6.53, 3.06, 9.499], [6.581, 5.103, 5.34], [7.075, 1.338, 7.65], [5.059, 8.904, 5.215], [7.426, 7.683, 5.379], [5.084, 8.301, 9.836], [1.339, 10.398, 11.969], [6.062, 0.544, 10.142], [7.471, 4.102, 10.302], [0.003, 4.905, 5.927], [1.467, 10.311, 6.677], [2.9, 5.617, 5.721], [6.392, 8.9, 7.52], [5.436, 4.038, 5.806], [4.857, 6.732, 11.933], [3.167, 8.574, 11.713], [8.479, 1.394, 10.177], [0.161, 3.307, 5.774], [8.515, 2.015, 5.601], [6.53, 5.321, 10.726], [1.649, 2.537, 12.427], [0.487, 1.561, 10.195], [3.006, 2.54, 9.874], [8.361, 1.804, 11.739], [6.069, 1.596, 8.901], [7.073, 1.446, 6.032], [10.377, 5.223, 7.526], [4.625, 1.343, 8.229], [3.629, 8.592, 5.885], [8.751, 4.808, 9.538], [6.535, 8.962, 5.881], [9.963, 1.967, 6.304], [4.356, 5.309, 8.145], [9.754, 1.518, 12.502], [9.2, 5.596, 5.206], [4.96, 5.332, 11.133], [3.075, 10.396, 9.896], [0.147, 9.418, 16.512], [9.674, 9.993, 9.012], [1.372, 5.433, 5.253], [4.016, 4.548, 5.134], [2.956, 5.472, 7.347], [5.168, 4.098, 7.421], [2.117, 0.875, 7.751], [8.062, 3.404, 11.661], [3.246, 7.139, 5.314], [9.157, 5.873, 8.379], [4.531, 1.108, 12.277], [2.005, 7.838, 23.947], [0.135, 4.459, 18.292], [-1.492, 10.652, 23.902], [3.758, 0.52, 19.799], [1.943, 9.556, 20.179], [-1.493, 4.032, 22.412], [2.008, 9.284, 22.425], [0.183, 1.951, 18.265], [3.759, 5.447, 21.93], [0.277, 5.772, 19.822], [5.515, 4.285, 20.196], [0.016, 9.822, 18.158], [2.006, 4.031, 22.414], [3.666, 2.766, 14.295], [7.416, 1.841, 18.219], [3.759, 10.697, 21.94], [-1.494, 5.398, 23.887], [5.505, 10.651, 23.901], [5.509, 5.399, 23.887], [0.257, 5.446, 21.931], [7.366, 4.36, 18.285], [7.158, 9.597, 18.29], [0.235, 0.501, 19.819], [5.504, 2.594, 23.943], [5.499, 6.834, 20.152], [5.504, 7.838, 23.946], [1.973, 1.571, 20.016], [3.756, 6.694, 23.517], [5.498, 8.302, 18.776], [2.005, 2.592, 23.945], [-1.493, 9.286, 22.427], [-1.483, 3.078, 18.784], [5.588, 3.019, 18.473], [0.258, 2.917, 22.13], [7.257, 8.171, 22.135], [5.507, 9.285, 22.426], [7.256, 10.698, 21.945], [3.787, 5.659, 19.772], [3.756, 8.171, 22.134], [0.256, 10.698, 21.943], [7.256, 6.692, 23.517], [7.255, 1.45, 23.526], [0.256, 6.693, 23.517], [-1.555, 6.798, 19.997], [7.232, 5.692, 19.809], [-1.493, 2.594, 23.942], [7.286, 0.454, 19.81], [3.756, 1.446, 23.524], [0.302, 7.261, 18.429], [-1.587, 8.258, 18.548], [1.621, 8.687, 16.577], [2.098, 6.804, 20.046], [-1.506, 4.321, 20.335], [-1.499, 9.54, 20.222], [3.894, 5.424, 15.371], [7.256, 2.919, 22.131], [2.011, 10.65, 23.899], [3.845, 4.402, 18.152], [2.008, 5.397, 23.887], [3.834, 7.134, 18.238], [7.14, 7.106, 18.209], [5.555, 1.55, 19.956], [2.139, 8.278, 18.586], [7.258, 5.446, 21.93], [3.755, 2.918, 22.131], [5.505, 4.033, 22.412], [0.257, 8.172, 22.135], [2.041, 4.304, 20.189], [1.962, 3.061, 18.522], [0.257, 1.448, 23.525], [5.525, 9.56, 20.328], [-1.493, 7.838, 23.946], [1.165, 6.095, 15.903], [-0.031, 2.642, 15.184], [7.627, 10.785, 15.815], [1.331, 4.511, 10.068], [3.561, 2.644, 12.618], [3.862, 9.636, 18.316], [5.718, 9.29, 12.121], [-1.165, 8.42, 16.475], [3.113, 10.892, 15.804], [3.732, 1.892, 18.268], [5.51, 3.164, 16.442], [6.631, 5.762, 15.837], [2.078, 3.319, 16.497], [3.824, 3.877, 16.061], [0.064, 10.626, 15.507]]}, "run_times": ["melt and quench of 2 cells with the learned potential PET-MAD, 64 runs (159 atoms): 2,963 to 5,869 s each on 4 vCPUs (AMD EPYC, Intel Xeon).", "r²SCAN relaxation, 126 runs (159 atoms): 98 to 1,283 s each on 16 vCPUs (AMD EPYC, Intel Xeon).", "HSE06 single point, 4 runs (159 atoms): 597 to 708 s each on 16 vCPUs (AMD EPYC)."]}